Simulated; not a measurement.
{"formula": "La2YAl", "space_group": "P4mm", "property": "magnetic ground state among collinear orders", "method": {"name": "r²SCAN", "program": "dft", "known_error": "On metals with no moment on V to Ni or in an f shell in our tests, it told rightly whether a magnet has a net moment or is an antiferromagnet in 4 of 7, gave moments to 7 of 18 that have no magnetic order, and made weak magnets' moments several times too large. Its competing phases and elements may have used any of our builds. Put on one zero, their energies agreed within 0.13 meV per atom in nine of ten, but about one magnetic run in fifty ended in another state."}, "notes": ["The moments are spins alone, and a site's is that within a sphere whose radius is about 0.4 of its atom's shortest bond.", "A label such as La1 counts that element's sites, in the structure's order.", "r²SCAN can give a metal moments that are too large, or that the real one lacks, and can choose the wrong order."], "caution": "Some of these results are doubtful; see the notes after them.", "values": {"magnetic_order": "antiferromagnetic", "kind_of_order_is_decided_in_this_method": true, "net_moment_μB_per_formula_unit": 0.0, "site_moments_μB": {"La1": [0.33, -0.33], "Y": [0.28, -0.28], "Al": [0.03, -0.03]}, "list_of_orders": [{"order": "the ground state's order (spins opposed in none of the La1–Y pairs at 3.70 Å, none of the La1–La1 pairs at 3.75 Å, all of the La1–Y pairs at 5.22 Å and none at 5.27 Å)", "energy_meV_per_magnetic_atom": -3.7}, {"order": "spins opposed in all of the La1–Y pairs at 3.70 Å, none of the La1–La1 pairs at 3.75 Å, all of the La1–Y pairs at 5.22 Å and all at 5.27 Å", "energy_meV_per_magnetic_atom": 0}, {"order": "spins opposed in none of the La1–Y pairs at 3.70 Å, half of the La1–La1 pairs at 3.75 Å, none of the La1–Y pairs at 5.22 Å and half at 5.27 Å (0.2 μB on La and 0.1 μB on Y)", "energy_meV_per_magnetic_atom": 32}]}, "structure": {"cell": {"a": 3.747, "c": 8.925}, "sites": [["La", "1a", 0, 0, 0], ["La", "1b", 0.5, 0.5, 0.3014], ["Y", "1a", 0, 0, 0.5853], ["Al", "1b", 0.5, 0.5, 0.775]], "relaxed_in": "r²SCAN", "starting_structure": "a calculated one from the Alexandria database"}, "ground_state": {"method": "r²SCAN", "program": "dft", "energy_above_hull_meV_per_atom": 48}, "notes_on_the_results": {"notes": ["By their coarse meshes of k-points, the list's energies can be several meV off.", "Spins are parallel out to 3.75 Å, and opposed in all of the La1–Y pairs at 5.22 Å and in none at 5.27 Å. The spins form (001) layers 3.7 to 5.2 Å apart, two up and two down.", "This is the lowest state found from 12 collinear starts. The list's distances and energies, per magnetic atom, are from rougher runs with fewer k-points, on the structure relaxed from parallel spins. With the full k-points, and relaxed only where that promised a gain, this state lies 5.9 meV per magnetic atom below the state that parallel spins led to. Relaxing this order promised next to no gain, so its structure is the one to which the parallel start relaxed. Some spins of a parallel start turned over by themselves, so there is no relaxed parallel state to compare with. The list leaves out the state without moments, which lies at +67. The atoms that count as magnetic here are half of the La and all of the Y."]}}